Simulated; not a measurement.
{"formula": "Ti4Mn5Al", "space_group": "P4/mmm", "property": "orbital make-up of the electronic states", "method": {"name": "r²SCAN, with Löwdin's projections of the states", "program": "our DFT code", "known_error": "In our tests on 61 crystals, our DFT code and VASP agreed within 0.05 eV on a centre and 1 point on a share nine times in ten, but another choice of orbitals often changes a share by 10 to 60% of itself, and typically moves a centre by 0.1 eV, or by 0.3 for an early metal's d and 0.7 for a metal's p."}, "notes": ["Our DFT code projects the states on free atoms' orbitals, made orthogonal by Löwdin's method, and our own script averages over energy, so counts and shares are approximate.", "A shell's centre is the mean energy of the middle 80% of its filled states, over all its element's atoms, and its marks are the means around their 10% and 90% points. Its count includes its share of the bonds, so a formally empty shell has one too.", "Energies are from the Fermi level, and states are counted down to −12 eV, or −17 for Ti 3d and Al 3p. A shell may have gaps between its marks, so its centre is a mean and needn't be a level. Weight in a distant band can pull a mark far out, and the centre too.", "Densities of states are of both spins, and are converged to about 5%, except beside narrow peaks and in dips. Those at the Fermi level are averaged over about 0.1 eV, so beside a steep edge they take in its tail.", "The rest of the states lies in shells that aren't named, such as most elements' outer s, or in no orbital, as between the atoms. Most metals' empty p shells aren't projected on, so their neighbours' counts and shares take in part of that weight.", "The remaining notes are on the crystal's structure and ground state.", "r²SCAN can give a metal moments that are too large, or that the real one lacks, and can choose the wrong order."], "caution": "The crystal's structure or ground state is in some doubt; see the notes after the results.", "structure": {"cell": {"a": 3.045, "c": 14.974}, "sites": [["Ti", "2g", 0, 0, 0.101], ["Ti", "2g", 0, 0, 0.299], ["Mn", "1c", 0.5, 0.5, 0], ["Mn", "2h", 0.5, 0.5, 0.2013], ["Mn", "2h", 0.5, 0.5, 0.4008], ["Al", "1b", 0, 0, 0.5]], "relaxed_in": "r²SCAN", "starting_structure": "a calculated one from the Alexandria database"}, "values": {"filled_shells": {"Ti 3d": {"electrons_per_atom": 3.0, "centre_eV": -1.74, "lower_mark_eV": -3.4, "upper_mark_eV": -0.4}, "Mn 3d": {"electrons_per_atom": 5.9, "centre_eV": -2.09, "lower_mark_eV": -3.5, "upper_mark_eV": -0.6}, "Al 3p": {"electrons_per_atom": 2.6, "centre_eV": -3.56, "lower_mark_eV": -6.9, "upper_mark_eV": -0.9}}, "states_at_the_fermi_level_per_eV_per_atom": 0.8, "mean_states_per_eV_per_atom_in_ranges_from_the_fermi_level": {"−1.5 to 0 eV": 1.07, "−0.3 to 0 eV": 0.85, "0 to 0.3 eV": 0.78, "0 to 1.5 eV": 0.8}, "shares_at_the_fermi_level_percent": {"Mn 3d": 51, "Ti 3d": 33, "Al 3p": 3, "the rest": 14}, "states_at_the_fermi_level_per_eV_per_atom_of_its_element": {"Ti 3d": 0.66, "Mn 3d": 0.82, "Al 3p": 0.21}}, "ground_state": {"method": "r²SCAN", "program": "our DFT code", "energy_above_hull_meV_per_atom": 54, "magnetic_order": "ferrimagnetic", "kind_of_order_is_decided_in_this_method": false}, "notes_on_the_results": {"notes": ["Within 1.5 eV of the Fermi level the density of states, per eV and atom and averaged over about 0.1 eV, is highest (1.36) at the lower end of that range. Within 1.5 eV of the Fermi level it is lowest (0.60) at +0.75 eV.", "The remaining notes are on the crystal's structure and ground state.", "The magnetic order is undecided, since the lowest states are too close to rank with confidence."]}, "run_times": {"this_property": ["Our DFT code, r²SCAN single point with density of states (10 atoms, 432 k-points, 2,420-point k-mesh for the density of states, spin-polarised): 32 s on 16 vCPUs (AMD EPYC)."]}}